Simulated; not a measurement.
{"step": "IrCp(CO)2* + O* → Ir(cyclo[CCHCHCHCH])(CO)2* + OH*", "covered_by": "O*, 8 in the cell, or 5.0 a nm²", "abbreviations": {"Cp": "cyclopentadienyl, C5H5"}, "face": "Ir(111)", "about": "Part of a network of reactions for the thermal atomic layer deposition of Ir on itself. The slab was cut from the crystal at rev-vdW-DF2's lattice (a = 3.859 Å), and is 11.1 Å thick, with its lowest 67% of atoms held. In rev-vdW-DF2's tests of this slab with Cl, CO and an adatom, a finer k-mesh than the energies' moved an energy of adsorption by up to 0.02 eV (1.0%), a wider cell (where the site was the same) by 0.05 eV (2.3%), and more held layers by 0.06 eV (2.9%), where the percentages are of those energies' mean size.", "method": "Plane-wave PAW DFT in our DFT code. rev-vdW-DF2 made the structures and vibrations, from starts that learned potentials proposed, and r²SCAN+rVV10, optB88-vdW and RPBE are single points on those structures. optB88-vdW is close kin to rev-vdW-DF2, so their agreement shows little. RPBE has no dispersion, so it binds large fragments too weakly, to the slab and to each other. A star marks what is adsorbed. Energies are electronic, with no zero-point energy unless they say so. PET-MAD ran with D3 dispersion. The slab is Ir150, with its lowest 100 atoms held, in a cell of 1.61 nm² by 30 Å, with a dipole correction. Its k-mesh is 2×2 shifted for structures and 3×3 shifted for energies, which are extrapolated from a Gaussian smearing of 0.2 eV. Each energy had a search for lower electronic states. rev-vdW-DF2's also tested for a magnet, and the other methods have spin only where it found one. In a bond or a structure the slab's atoms are marked (s) and the layer's (l), and z is from the slab's highest atom under the layer alone. Atoms count as bonded within 1.22 times the sum of their covalent radii plus 0.1 Å, and hollows of different stacking aren't told apart. Wavenumbers are with the slab held still, so by the reduced mass the stretch of a bond to one of its atoms is too low, by up to about half where that atom is much the lighter. The layer is held still too, so the stretch of a heavy atom's bond to one of its light atoms can be several times too low. The layer's copies are spectators, and whatever the equation names is added to them. Every structure has that same count, which stay whole on the slab but are arranged anew, and its energy is taken against the layer alone, as its own search arranged it, which needn't be the lowest way. What is added can squeeze the spectators into the rest of a small cell, which can cost more than on a wide face at this coverage. Only a metal atom that is added, bare or in a complex, may bond to spectators, and not if one of its ligands is their like. Any other bond to one counts as another species, and so as another step. Whether such a layer would form, or last at a process's temperature, isn't tested here. Each reactant and product is at its lowest found, in a cell of its own with the whole layer. But IrCp(CO)2* was sought by landing the free molecule, so a lower form may lie behind a barrier. A path may pass through such a form, and the values still count from the given one.", "the_layer_alone_in_rev-vdW-DF2": {"copies_by_their_bonds": {"O to 3 Ir": 8}}, "search": "The learned potential PET-MAD began 18 scans and 40 guesses with the bonds half made, tried tops in 64 further arrangements of the spectators, and refined the lowest. DFT tried 3 of its lowest paths, and a lower one may exist. Moves between sites, of the spectators too, are taken to be faster than the step.", "known_errors": ["Against 15 barriers of small molecules on Ru, Rh, Ir and NiAl, derived from measurements (three are those of functionals that match molecular beams, one of them RPBE), the mean absolute error was 0.41 eV (46% of the mean size) in rev-vdW-DF2, 0.50 (55%) in r²SCAN+rVV10, 0.35 (39%) in optB88-vdW and 0.16 (18%) in RPBE. On average rev-vdW-DF2 put the 7 from the gas 0.56 eV (77%) too low, the 5 splittings on the surface 0.29 eV (31%) too low and the 3 recombinations 0.28 eV (22%) too high. In rev-vdW-DF2, 29 differences between them of over 0.2 eV (0.87 on average) were 58% off, and 86% had the right sign. So rev-vdW-DF2 missed our pass mark (0.2 eV and 25%, with differences under 50% off and 85% right in sign). RPBE met it. Trends between faces are barely tested. No measured case had a halogen, a precursor or a large ligand, or was on Mo or a silicide.", "In all 26 whole reactions that were checked against tabulated enthalpies (of metal halides, carbonyls and RuO₄), all four methods put the way from the gaseous precursor to the film too far uphill, by a mean 1.6 to 1.9 eV a molecule (47% to 57% of the mean size). Their spread doesn't show this error, and how it's shared among the steps is unknown.", "That check is of clean faces. Among spectators only two values were checked, water's binding among O on Ru and CO's barrier to burning among O on Rh (with 0.44 of a layer, against the measured 0.5), and the mean absolute error was 0.18 eV (20% of the mean size) in rev-vdW-DF2, 0.33 (37%) in r²SCAN+rVV10, 0.18 (21%) in optB88-vdW and 0.27 (30%) in RPBE. These are too few for a pass.", "A lower arrangement may exist. A fragment that is no step's reactant has seldom had such a start.", "Of 161 random states and tops on covered faces, a search twice as long from another seed found one lower by over 0.1 eV for 29 (18%), by 1.12 eV at most, and only a higher one for 25. It found one for 1 of the 2 that had none.", "In 14 random cases with no spin in the narrower cells, VASP's r²SCAN+rVV10 gave the saddles' heights over their two ends within 0.008 eV of this program's on average (1.0% of their mean size), and 0.04 eV at worst."], "outcome": "The top is a saddle that was converged on DFT's forces, with a negative curvature along its mode. DFT relaxations from its two sides gave the structures before and after it. Those could stop at 0.05 eV/Å, so either may be a shelf and no true minimum.", "top_above_the_reactants_eV": {"covered": {"rev-vdW-DF2": 1.1, "r²SCAN+rVV10": 1.25, "optB88-vdW": 1.07, "RPBE": 0.94, "range": "0.31 eV, 28% of their mean size (0.18 eV without RPBE)"}, "clean": {"rev-vdW-DF2": 1.3, "r²SCAN+rVV10": 1.42, "optB88-vdW": 1.27, "RPBE": 1.21}}, "rise_of_the_top_from_the_clean_face_eV": {"rev-vdW-DF2": 0.82, "r²SCAN+rVV10": 0.71, "optB88-vdW": 0.83, "RPBE": 1.05, "range": "0.34 eV, 40% of their mean size (0.12 eV without RPBE)", "signs": "agree"}, "rates": {"about": "By transition-state theory, at kT/h over the highest in free energy of the top and the two sides, with no tunnelling, diffusion or count of equivalent paths. Where two fragments meet, a constant is per site, and is to be multiplied by both coverages. The adsorbate's atoms vibrate harmonically on a rigid slab, with imaginary modes and those under 50 cm⁻¹ raised to that, which understates the entropy of what is loosely bound. They leave out the layer's own vibrations and the entropy of its arrangements. The products apart have no energy here, so no rise to them is counted.", "°C": [200, 300, 400], "forward": {"rev-vdW-DF2_zero_point_change_to_the_top_eV": -0.14, "rev-vdW-DF2_prefactor_over_the_top_at_300_°C_per_s": "2.6e+13", "log10_rate_constant_per_s": {"rev-vdW-DF2": [3.1, 5.0, 6.3], "r²SCAN+rVV10": [1.5, 3.7, 5.2], "optB88-vdW": [3.5, 5.3, 6.6], "RPBE": [4.8, 6.4, 7.5], "range": [3.3, 2.7, 2.3], "range_without_RPBE": [2.0, 1.6, 1.4]}}}, "in_rev-vdW-DF2": {"apart": {"IrCp(CO)2*": "Ir to 3 Ir; C to 1 Ir (×5)", "O*": "O to 3 Ir"}, "along_the_path": {"before": {"eV_against_the_top_on_the_structures_mesh": -0.56, "parting_C4–H5_Å": 1.1, "forming_H5–O16_Å": 2.36, "bonded": "Ir to 3 Ir; C to 1 Ir (×3); O to 3 Ir"}, "top": {"eV_against_the_top_on_the_structures_mesh": 0.0, "parting_C4–H5_Å": 1.31, "forming_H5–O16_Å": 1.3, "bonded": "Ir to 3 Ir; C to 1 Ir (×3); O to 2 Ir"}, "after": {"eV_against_the_top_on_the_structures_mesh": -0.83, "parting_C4–H5_Å": 2.44, "forming_H5–O16_Å": 0.98, "bonded": "Ir to 3 Ir; C to 1 Ir (×3); C to 2 Ir; O to 2 Ir"}}, "at_the_top": {"bonds_to_the_slab_Å": {"Ir1–Ir(s)": [2.57, 2.7, 2.77], "C2–Ir(s)": [2.18], "C4–Ir(s)": [2.12], "C14–Ir(s)": [2.01], "O16–Ir(s)": [2.06, 2.08]}, "own_bonds_Å": {"C2–C4": 1.51, "C4–H5": 1.31, "C4–C6": 1.43, "Ir1–C8": 2.39, "C6–C8": 1.41, "Ir1–C10": 2.16, "C2–C10": 1.49, "C8–C10": 1.45, "Ir1–C12": 1.87, "C12–O13": 1.15, "Ir1–C14": 2.07, "C14–O15": 1.18}, "bader_charge_e": -0.58, "bader_charges_e": {"Ir1": 0.43, "C2": -0.11, "C4": -0.25, "C6": -0.01, "C8": -0.09, "C10": -0.1, "C12": 0.98, "O13": -1.08, "C14": 0.85, "O15": -1.06, "O16": -0.8}, "work_function_eV": {"the_layer_alone": 6.11, "with_it": 5.56}, "wavenumbers_cm-1": "1258i 48 64 69 76 83 117 144 163 208 228 243 300 353 366 411 413 435 440 464 494 524 538 592 631 754 782 798 854 880 928 943 976 1032 1060 1102 1171 1208 1274 1325 1357 1364 1832 2009 2980 3076 3094 3108", "to_the_nearest_spectators_Å": ["O15–O(l) 2.96", "O16–O(l) 2.99", "H3–O(l) 3.11"], "structure_Å": "Ir1 0.00 0.00 2.05; C2 -2.88 -0.83 2.07; H3 -3.55 -1.67 2.31; C4 -3.51 0.53 1.93; H5 -4.80 0.32 1.93; C6 -2.78 1.41 2.77; H7 -2.96 2.49 2.85; C8 -1.77 0.71 3.48; H9 -1.22 1.12 4.33; C10 -1.78 -0.68 3.07; H11 -1.56 -1.50 3.76; C12 1.01 -1.07 3.20; O13 1.66 -1.78 3.84; C14 1.48 1.45 2.06; O15 1.91 2.10 2.94; O16 -5.91 -0.25 1.55; Ir(s) 0.26 -1.27 -0.17; Ir(s) -1.10 1.14 -0.13; Ir(s) 1.60 1.12 0.09; Ir(s) -2.46 -1.23 -0.03; Ir(s) -3.74 1.12 -0.09; Ir(s) -5.28 -1.29 -0.12; Ir(s) -6.57 0.97 0.00; O(l) 4.28 2.65 1.25; O(l) -6.56 2.64 1.16; O(l) -2.56 -4.41 1.23"}}, "notes": ["Some of the clean face's values are from a cell of another width."], "doubts": ["Some of these results are doubtful; see the notes after them."], "notes_on_the_results": {"doubts": ["IrCp(CO)2* has a ring that lies on the surface, and holds its Ir by only one carbon, so it's well on the way to splitting.", "IrCp(CO)2* on the clean face has a ring that lies on the slab, and holds its Ir by only one carbon, so it's well on the way to splitting."]}, "run_times": ["a search for a fragment's layers with the learned potential PET-MAD (179 atoms): 2,130 s on 16 vCPUs (AMD EPYC).", "anneals by molecular dynamics, and relaxations with a learned potential, and not DFT (158 atoms): 141 s on one shared H100.", "relaxations with a learned potential, and not DFT (158 atoms): 1 s on one shared H100.", "rev-vdW-DF2 relaxation of a slab in our DFT code, 4 runs (158 atoms): 162 to 243 s each on 16 vCPUs (AMD EPYC).", "a run of our DFT code that needed more memory, 3 runs (158 to 174 atoms): 214 to 455 s each on 16 vCPUs (AMD EPYC).", "rev-vdW-DF2 single point on a slab in our DFT code, with a search for lower electronic states, 3 runs (158 to 174 atoms): 683 to 1,885 s each on 32 vCPUs (AMD EPYC, Intel Xeon).", "a search for a fragment's poses with the learned potential PET-MAD (165 atoms): 2,507 s on 16 vCPUs (AMD EPYC).", "a search for a step's saddles with the learned potential PET-MAD, 2 runs (166 to 174 atoms): 1,390 to 5,391 s each on 16 vCPUs (AMD EPYC, Intel Xeon).", "a search for a fragment's poses among spectators with the learned potential PET-MAD (173 atoms): 2,283 s on 16 vCPUs (Intel Xeon).", "rev-vdW-DF2 search for a saddle and its ends in our DFT code, with the learned potential PET-MAD choosing the steps (174 atoms): 2,710 s on 16 vCPUs (AMD EPYC).", "r²SCAN+rVV10 single point on a slab in our DFT code, with a search for lower electronic states, 2 runs (158 to 174 atoms): 910 to 1,837 s each on 16 vCPUs (AMD EPYC, Intel Xeon).", "optB88-vdW single point on a slab in our DFT code, with a search for lower electronic states, 2 runs (158 to 174 atoms): 325 to 503 s each on 16 vCPUs (AMD EPYC, Intel Xeon).", "RPBE single point on a slab in our DFT code, with a search for lower electronic states, 2 runs (158 to 174 atoms): 229 to 437 s each on 16 vCPUs (AMD EPYC, Intel Xeon).", "rev-vdW-DF2 single point on a slab in our DFT code, with a search for lower electronic states (158 atoms): 134 s on 16 vCPUs (AMD EPYC).", "rev-vdW-DF2 force constants of an adsorbate by finite differences in our DFT code, 3 runs (174 atoms): 2,654 to 4,054 s each on 16 vCPUs (Intel Xeon)."]}